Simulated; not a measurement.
{"formula": "Na2MnO2", "space_group": "C2/c", "property": "altermagnetism and spin splitting", "method": {"name": "r²SCAN+U (U = 1.7 eV on Mn)", "program": "dft", "known_error": "Its classing of a given order agreed with a second analysis for all 137 antiferromagnets in our tests, so it is as sure as the calculated order and structure."}, "notes": ["The remaining notes are on the crystal's structure and ground state.", "In our tests on oxides of divalent Mn or Ni, the gap in r²SCAN with a U was mostly too narrow, by up to 1.8 eV.", "r²SCAN+U can choose the wrong magnetic order, or give one to a crystal that really has none."], "structure": {"cell": {"a": 12.446, "b": 11.942, "c": 6.082, "beta": 118.1}, "sites": [["Na", "4e", 0, 0.0621, 0.25], ["Na", "4e", 0, 0.8049, 0.25], ["Na", "8f", 0.1037, 0.4263, 0.7281], ["Na", "8f", 0.1987, 0.2045, 0.2605], ["Mn", "4e", 0, 0.3191, 0.25], ["Mn", "8f", 0.2114, 0.0789, 0.743], ["O", "8f", 0.1021, 0.3855, 0.0981], ["O", "8f", 0.1138, 0.2142, 0.533], ["O", "8f", 0.1615, 0.0574, 0.0146]], "relaxed_in": "r²SCAN+U (U = 1.7 eV on Mn)", "starting_structure": "a calculated one from the Materials Project"}, "values": {"is_altermagnet": false, "largest_spin_moment_within_a_sphere_μB": 3.95, "best_other_order_less_best_altermagnet_meV_per_magnetic_atom": -20}, "ground_state": {"method": "r²SCAN+U", "program": "dft", "energy_above_hull_meV_per_atom": 0, "magnetic_order": "antiferromagnetic"}, "notes_on_the_results": {"notes": ["In the calculated order, spins are opposed in all of the Mn2–Mn2 pairs at 3.58 Å and in all of the Mn1–Mn2 pairs at 3.77 Å. An element's sites are numbered as they come in the structure. The real crystal's pattern can be another.", "It isn't an altermagnet, since a translation takes one spin's atoms to the other's, which makes the two spins' bands the same at every k-point. Of the orders that were searched, the best altermagnet lies 20 meV per Mn higher. That compares the best order of each sort on the structure and k-points of the search's rougher runs, and so leaves out what each gains by relaxing."]}}